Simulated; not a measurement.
{"formula": "K2Mn(SO4)2·2H2O", "space_group": "P-1", "property": "relaxed structure and ground state", "method": {"name": "PBEsol", "program": "dft", "in_general": "The crystal is relaxed with density functional theory in a plane-wave PAW code, using PBEsol, a GGA functional, with spin. DFT starts from a learned potential's guess (PET-MAD or PET-OMat) where that lies near the starting structure, and from the starting structure too where the guess goes far. A few collinear magnetic orders are tried wherever a moment survives, and the relaxation keeps the starting symmetry unless such an order lowers it. All this is at 0 K, for perfectly ordered crystals, without zero-point energy, spin–orbit coupling, a Hubbard U or long-range dispersion forces."}, "caution": "Some of these results are doubtful; see the notes after them.", "values": {"volume_Å3_per_atom": 11.83, "density_g_per_cm3": 2.67, "formation_energy_eV_per_atom": -1.549, "band_gap_eV": 2.44, "least_direct_gap_eV": 2.44, "magnetic_order": "antiferromagnetic", "net_spin_moment_μB_per_formula_unit": 0.0, "largest_atomic_spin_moment_μB": 4.13}, "structure": {"cell": {"a": 6.512, "b": 7.39, "c": 10.684, "alpha": 72.41, "beta": 74.12, "gamma": 69.02}, "sites": [["K", "2i", 0.2036, 0.2473, 0.1008], ["K", "2i", 0.269, 0.7364, 0.4307], ["Mn", "2i", 0.2463, 0.0354, 0.7498], ["H", "2i", 0.1584, 0.431, 0.7109], ["H", "2i", 0.2612, 0.6676, 0.8672], ["H", "2i", 0.3784, 0.6807, 0.7118], ["H", "2i", 0.3654, 0.3321, 0.7927], ["S", "2i", 0.2634, 0.7771, 0.0743], ["S", "2i", 0.2626, 0.2303, 0.4118], ["O", "2i", 0.0623, 0.368, 0.3574], ["O", "2i", 0.1126, 0.8712, 0.1865], ["O", "2i", 0.158, 0.6561, 0.0392], ["O", "2i", 0.1887, 0.1143, 0.5481], ["O", "2i", 0.2391, 0.7374, 0.7741], ["O", "2i", 0.2918, 0.315, 0.7277], ["O", "2i", 0.3069, 0.9397, 0.9556], ["O", "2i", 0.3903, 0.0858, 0.3234], ["O", "2i", 0.4107, 0.34, 0.4176], ["O", "2i", 0.4795, 0.6512, 0.1166]], "relaxed_in": "PBEsol", "starting_structure": "a measured one from the Crystallography Open Database", "before_relaxation": {"space_group": "P-1", "cell": {"a": 6.574, "b": 7.332, "c": 10.7, "alpha": 72.89, "beta": 73.91, "gamma": 69.77}, "sites": [["K", "2i", 0.2094, 0.2512, 0.0997], ["K", "2i", 0.265, 0.734, 0.4267], ["Mn", "2i", 0.2475, 0.0274, 0.7495], ["H", "2i", 0.181, 0.409, 0.7205], ["H", "2i", 0.271, 0.668, 0.841], ["H", "2i", 0.335, 0.685, 0.718], ["H", "2i", 0.337, 0.327, 0.7836], ["S", "2i", 0.254, 0.7761, 0.0755], ["S", "2i", 0.2665, 0.2269, 0.4162], ["O", "2i", 0.0743, 0.3671, 0.363], ["O", "2i", 0.1087, 0.8808, 0.1824], ["O", "2i", 0.1417, 0.6583, 0.0441], ["O", "2i", 0.1894, 0.1053, 0.5476], ["O", "2i", 0.238, 0.7229, 0.7717], ["O", "2i", 0.2877, 0.3141, 0.7306], ["O", "2i", 0.3091, 0.9291, 0.9554], ["O", "2i", 0.3931, 0.089, 0.3244], ["O", "2i", 0.412, 0.3316, 0.4296], ["O", "2i", 0.4595, 0.6484, 0.1208]]}}, "measured": ["Measured at an unlisted temperature: a = 6.574 Å, b = 7.332 Å, c = 10.700 Å, α = 72.89°, β = 73.91° and γ = 69.77° (Zeitschrift für Kristallographie 217, 242, 2002; COD 8103745). The relaxed volume is 0.9% smaller. In the measured cell, the relaxed fractional coordinates put every atom but H within 0.14 Å of its measured place, and every H within 0.27 Å. A measured place of H is often rough, above all where it was found with X-rays, which hardly see H and put it too near the atom that it is bonded to."], "notes_on_the_results": {"notes": ["Relaxed K₂Mn(SO₄)₂·2H₂O: space group P-1, 38 atoms in the primitive cell, 11.83 Å³ per atom, 2.67 g/cm³", "Neighbours: K1 has 9 O at 2.72 to 2.96 Å. K2 has 8 O (7 at 2.75 to 2.85 and 1 at 3.22 Å) [1 more O at 3.42 Å]. Mn has 6 O at 2.13 to 2.22 Å [MnO₆ octahedron, angles 85 to 96°]. H1 and H2 have 1 O at 0.99 to 1.00 Å, and face 1 O at 1.76 to 1.79 Å (O–H···O 147 to 167°). H3 and H4 have 1 O at 1.00 Å, and face 1 O at 1.63 to 1.66 Å (O–H···O 162 to 171°). S1 and S2 have 4 O at 1.48 to 1.51 Å. O1, O3 and O9 have 1 S at 1.48 to 1.49 Å and 2 K at 2.77 to 2.94 Å. O2, O7 and O8 have 1 S at 1.50 to 1.51 Å, 1 Mn at 2.16 to 2.22 Å (S–O–Mn 132 to 135°) and 2 K at 2.72 to 2.96 Å. O4 has 1 S at 1.50 Å, 1 Mn at 2.16 Å (S–O–Mn 141°) and 2 K at 2.75 and 3.22 Å. O5 and O6 have 2 H at 0.99 to 1.00 Å (108 to 110° apart), 1 Mn at 2.13 to 2.15 Å and 1 K at 2.80 to 2.85 Å. O10 has 1 S at 1.49 Å and 1 K at 2.77 Å. The shortest K–S distance is 3.37 Å, K–Mn 3.88 Å and K–K 3.90 Å.", "DFT ends in this structure both from the starting structure and from a learned potential's guess.", "Formation energy: −1.549 eV per atom, from bcc K (space group Im-3m), α-Mn (space group I-43m, taken as ferrimagnetic, unlike the real metal), H₂ molecules, orthorhombic S₈ (space group Fddd) and O₂ molecules.", "Magnetism: antiferromagnetic, with no net moment. Spins are opposed in all of the Mn–Mn pairs at 5.41 Å and in all at 5.52 Å. The spins form alternating (001) layers, 5.0 Å apart. The moments within atomic spheres, whose radii are about 0.4 of each atom's shortest bond and so grow with it, are Mn ±4.13 μB.", "This is the lowest state found from 16 collinear starts. On the structure relaxed from parallel spins, rougher runs with fewer k-points give the states these energies in meV per Mn, by the share of Mn–Mn pairs that are opposed: all at 5.41 Å, all at 5.52 Å, all at 6.51 Å and all at 7.39 Å, −6.3; all at 5.41 Å, all at 5.52 Å, none at 6.51 Å and all at 7.39 Å, −6.3; this order (all at 5.41 Å, all at 5.52 Å, none at 6.51 Å and none at 7.39 Å), −6.1; all at 5.41 Å, all at 5.52 Å, all at 6.51 Å and none at 7.39 Å, −6.0; parallel, 0. With the full k-points, and relaxed only where that promised a gain, this state lies 6.1 meV per Mn below parallel spins. Relaxing this order promised next to no gain, so its structure is the one to which the parallel start relaxed. The order that is lowest in the list has no final run to set against this one, so the pattern of the opposed spins is in doubt. The list leaves out further states, from −3.4 up.", "Band gap (PBEsol): 2.44 eV, direct, at the zone-boundary point k = (0.5, 0.5, 0). The conduction bands are as low at the zone-boundary point k = (0.5, 0.5, 0.5), to within 0.01 eV. Here k is in the reciprocal axes of the conventional cell."], "on_the_method": {"caveats": ["Relaxing this order promised next to no gain, so its structure is the one to which the parallel start relaxed. The order that is lowest in the list has no final run to set against this one, so the pattern of the opposed spins is in doubt."]}}, "run_times": {"this_calculation": ["The learned potential PET-OMat, first guess at the structure, which DFT may not use (38 atoms): 15 s on 4 vCPUs (Intel Xeon).", "PBEsol single point, 26 runs (spin-polarised): from 5 s (38 atoms, 18 k-points, light settings) to 69 s (38 atoms, 90 k-points) on 16 vCPUs, summing to 7.1 min.", "PBEsol relaxation, 2 runs (38 atoms, 18 k-points, spin-polarised): 26 s (6 steps) and 48 s (8 steps) on 16 vCPUs (Intel Xeon).", "PBEsol single point with band energies, 2 runs (38 atoms, 90 k-points, spin-polarised): 62 s (bands at 47 k-points) and 89 s (bands at 115 k-points) on 16 vCPUs (AMD EPYC).", "Together these used 2.9 vCPU-hours."]}}